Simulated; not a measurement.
{"formula": "Cu4InAl", "space_group": "F-43m", "property": "Bader charges", "method": {"name": "r²SCAN, with Bader's analysis of the density", "program": "our DFT code", "known_error": "In our tests on over 100 crystals, our DFT code's and VASP's mean charges of an element differed by 0.01 e in the median, and by about 0.3 e at most, in perchlorates, where our DFT code's match a calculation with all the electrons."}, "notes": ["A Bader charge is not an oxidation state: in a salt it's usually smaller, and in an alloy it also counts how the atoms share the space.", "Our own script averages the atoms' charges, and gives any maximum of the density on a bond between two like atoms of a non-metal or metalloid to those atoms.", "Electrons between the atoms, as in an electride, count as an atom's unless the density has a maximum there."], "structure": {"cell": {"a": 6.898}, "sites": [["Cu", "16e", 0.6245, 0.6245, 0.6245], ["In", "4a", 0, 0, 0], ["Al", "4c", 0.25, 0.25, 0.25]], "relaxed_in": "r²SCAN", "starting_structure": "a calculated one from the Alexandria database"}, "values": {"mean_charges_e": {"Cu": -0.33, "In": 0.32, "Al": 0.99}, "mean_basin_volumes_Å3": {"Cu": 13.2, "In": 17.6, "Al": 11.9}}, "ground_state": {"method": "r²SCAN", "program": "our DFT code", "energy_above_hull_meV_per_atom": 81, "magnetic_order": "none"}, "run_times": {"this_property": ["Our DFT code, r²SCAN single point with Bader charges (6 atoms, 10×10×10 k-mesh): 22 s on 4 vCPUs (Intel Xeon)."]}}